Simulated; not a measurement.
{"formula": "BaCrO4", "space_group": "Pnma", "property": "relaxed structure and ground state", "method": {"name": "MS2", "program": "VASP 6.6.1", "in_general": "The crystal is relaxed with density functional theory in VASP, a plane-wave PAW code, using MS2, a meta-GGA functional, with spin. DFT starts from a learned potential's guess (PET-MAD or PET-OMat) where that lies near the starting structure, and from the starting structure too where the guess goes far. A few collinear magnetic orders are tried wherever a moment survives, and the relaxation keeps the starting symmetry unless such an order lowers it. All this is at 0 K, for perfectly ordered crystals, without zero-point energy, spin–orbit coupling, a Hubbard U or long-range dispersion forces. VASP gives the energies, forces and stresses, and our own optimiser moves the atoms and the cell, with the stress corrected for the finite cutoff. In our tests, runs on one structure settled in states up to 0.17 eV per atom apart, and volumes were up to 8% too small."}, "values": {"volume_Å3_per_atom": 15.38, "density_g_per_cm3": 4.56, "formation_energy_eV_per_atom": -2.446, "band_gap_eV": 3.2, "least_direct_gap_eV": 3.23, "magnetic_order": "none"}, "structure": {"cell": {"a": 9.099, "b": 5.528, "c": 7.337}, "sites": [["Ba", "4c", 0.1838, 0.25, 0.155], ["Cr", "4c", 0.0572, 0.25, 0.6944], ["O", "4c", 0.1803, 0.25, 0.5322], ["O", "4c", 0.389, 0.25, 0.883], ["O", "8d", 0.0817, 0.0084, 0.8227]], "relaxed_in": "MS2", "starting_structure": "a calculated one from the Materials Project", "before_relaxation": {"space_group": "Pnma", "cell": {"a": 9.153, "b": 5.537, "c": 7.364}, "sites": [["Ba", "4c", 0.1839, 0.25, 0.1549], ["Cr", "4c", 0.0573, 0.25, 0.6943], ["O", "4c", 0.1804, 0.25, 0.5324], ["O", "4c", 0.3895, 0.25, 0.8832], ["O", "8d", 0.0817, 0.0083, 0.8226]]}}, "notes_on_the_results": {"notes": ["Relaxed BaCrO₄: space group Pnma, 24 atoms in the primitive cell, 15.38 Å³ per atom, 4.56 g/cm³", "Neighbours: Ba has 12 O at 2.73 to 3.30 Å. Cr has 4 O (2 at 1.63 and 2 at 1.65 Å) [CrO₄ tetrahedron]. O1 has 1 Cr at 1.63 Å and 3 Ba (1 at 2.77 and 2 at 3.16 Å). O2 has 1 Cr at 1.63 Å and 3 Ba (1 at 2.73 and 2 at 3.30 Å). O3 has 1 Cr at 1.65 Å and 3 Ba (1 at 2.81, 1 at 2.85 and 1 at 2.93 Å). The shortest Ba–Cr distance is 3.57 Å.", "Formation energy: −2.446 eV per atom, from bcc Ba (space group Im-3m), antiferromagnetic bcc Cr (space group Im-3m) and O₂ molecules.", "Magnetism: no moments survive from a start with parallel spins.", "Band gap (MS2): 3.20 eV, indirect, from the zone-boundary point k = (0.5, 0, 0.5) to Γ. The least direct gap is 3.23 eV, at Γ. Here k is in the reciprocal axes of the conventional cell."]}, "run_times": {"this_calculation": ["VASP, MS2 single point (24 atoms, 18 k-points, spin-polarised, light settings): 14 min on 4 vCPUs (AMD EPYC).", "VASP, MS2 single point (24 atoms, 60 k-points): 5.5 min on 16 vCPUs (Intel Xeon).", "The learned potential PET-OMat, finite-difference Hessian to precondition DFT's relaxation (24 atoms): 11 s on 4 vCPUs (AMD EPYC).", "VASP, MS2 relaxation (24 atoms, 18 k-points, 6 steps): 13 min on 16 vCPUs (Intel Xeon).", "VASP, MS2 single point with band energies (24 atoms, 24 k-points, bands at 76 k-points): 21 min on 16 vCPUs (Intel Xeon).", "Together these used 11 vCPU-hours."]}}